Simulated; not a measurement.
{"formula": "TaRu3", "space_group": "P6_3/mmc", "property": "relaxed structure and formation energy", "method": {"name": "r²SCAN", "program": "dft", "known_error": "On alloys and other crystals with few anions or none in our tests, it missed measured formation enthalpies by 0.05 eV per atom and volumes by 1.5% on average. Its competing phases and elements may have used one too. Put on one zero, their energies agreed within 0.13 meV per atom in nine of ten, but about one magnetic run in fifty ended in another state."}, "notes": ["A learned potential took the relaxation's first steps, and DFT finished it. No distortion of lower symmetry was looked for, except any that an order of spins or orbitals brings, so the crystal may be unstable against one.", "The values with spin–orbit coupling rest on a further run, with no atom moved. All the others leave it out.", "The hull is built from a list of measured and predicted phases of these elements, in the same method. Most of those were relaxed by a learned potential and then loosely by DFT, which in a few left the potential's cell as it was.", "In our tests the cohesive energies of 22 transition metals missed by 0.4 eV per atom on average, and a compound carries its elements' errors in proportion.", "The states at the Fermi level are averaged over about 0.1 eV.", "The formation energy is relative to bcc Ta and hcp Ru.", "The relaxed crystal is itself among the listed phases, one from the Materials Project."], "values": {"formation_energy_eV_per_atom": -0.191, "energy_above_hull_meV_per_atom": 76, "cohesive_energy_eV_per_atom": 6.9, "band_gap_eV": 0.0, "states_at_fermi_level_per_eV_per_atom": 1.21, "unenhanced_sommerfeld_coefficient_mJ_per_K2_per_mol_of_atoms": 2.86, "density_g_per_cm3": 13.84, "volume_Å3_per_atom": 14.52, "magnetic_order": "none", "formation_energy_with_spin_orbit_eV_per_atom": -0.197, "band_gap_with_spin_orbit_eV": 0.0, "states_at_fermi_level_with_spin_orbit_per_eV_per_atom": 1.22, "dimensions_of_bonding": 3, "is_polar": false, "nearest_neighbours_Å": {"Ru–Ru": 2.7, "Ta–Ru": 2.7}, "neighbours": {"Ta": "12 Ru (6 at 2.70 and 6 at 2.78 Å) [anticuboctahedron]", "Ru": "8 Ru (4 at 2.70, 2 at 2.77 and 2 at 2.78 Å) and 4 Ta (2 at 2.70 and 2 at 2.78 Å) [anticuboctahedron]"}, "shortest_distances_of_other_pairs_Å": {"Ta–Ta": 3.87}, "lowest_mixture_of_other_formulas": [{"formula": "Ta3Ru5", "space_group": "Pbam", "share_of_atoms": 0.667, "formation_energy_eV_per_atom": -0.401, "structure_is_by_analogy": true}, {"formula": "Ru", "share_of_atoms": 0.333}], "energy_above_that_mixture_meV_per_atom": 76}, "structure": {"cell": {"a": 5.554, "c": 4.35}, "sites": [["Ta", "2c", "1/3", "2/3", 0.25], ["Ru", "6h", 0.8336, 0.6672, 0.25]], "relaxed_in": "r²SCAN", "before_relaxation": {"source": "a calculated one from the Materials Project", "space_group": "P6_3/mmc", "cell": {"a": 5.561, "c": 4.36}, "sites": [["Ta", "2c", "1/3", "2/3", 0.25], ["Ru", "6h", 0.8341, 0.6682, 0.25]]}}, "notes_on_the_results": {"notes": ["Another structure of this formula, one from the Materials Project in space group Pm-3m, lies 11 meV per atom below the crystal. That structure has a formation energy of −0.202 eV per atom and 14.5 Å³ per atom, and is listed with 4 atoms in its primitive cell. On its own mesh of k-points, that structure's gap is zero in r²SCAN.", "No lower state came from starting with parallel or opposed spins. The first, coarse run had moments, which died in the relaxation."]}, "run_times": {"relaxation_and_ground_state": ["The learned potential PET-MAD, first guess at the structure, which DFT may not use (8 atoms): 16 s on 4 vCPUs (Intel Xeon).", "r²SCAN single point, 15 runs (8 atoms): from 6 s (384 k-points, light settings) to 43 s (392 k-points, spin-polarised, light settings) on 4 vCPUs, summing to 4.4 min.", "r²SCAN single point, 2 runs (16 atoms, 192 k-points, spin-polarised, light settings): 10 to 11 s each on 16 vCPUs (AMD EPYC).", "r²SCAN relaxation, 2 runs (8 atoms, 441 k-points, spin-polarised, 7 steps): 8 to 12 s each on 16 vCPUs (AMD EPYC).", "r²SCAN single point with band energies (8 atoms, 441 k-points, bands at 166 k-points): 15 s on 4 vCPUs (AMD EPYC).", "r²SCAN single point with density of states (8 atoms, 189 k-points, 1,512-point k-mesh for the density of states): 10 s on 4 vCPUs (AMD EPYC).", "r²SCAN+SOC single point with density of states (8 atoms, 189 k-points, 1,512-point k-mesh for the density of states): 12 s on 16 vCPUs (AMD EPYC).", "Together these used 34 vCPU-minutes."]}}